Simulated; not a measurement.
{"formula": "BaSrPdO4", "space_group": "I4mm", "property": "electric field gradients and quadrupole couplings", "method": {"name": "r²SCAN", "program": "dft", "known_error": "In our tests on 74 crystals, 83 quadrupole couplings of various elements lay typically 10% from the measured ones, and within 25% four times in five, though small ones can be far off."}, "notes": ["The gradients are for atoms at rest. Vzz is the tensor's principal value of largest size. A coupling is the size of eQVzz/h, for the isotope's tabulated quadrupole moment Q (Stone, IAEA, INDC(NDS)-0833, 2021). A site's number counts its element's sites in the structure's order."], "caution": "Some of these results are doubtful; see the notes after them.", "values": {"sites": {"Ba": {"Vzz_1e21_V_per_m2": -2.94, "asymmetry": 0.0, "isotope": "137Ba", "quadrupole_coupling_size_MHz": 16.7, "highest_NQR_line_MHz": 8.37}, "Sr": {"Vzz_1e21_V_per_m2": -1.06, "asymmetry": 0.0, "isotope": "87Sr", "quadrupole_coupling_size_MHz": 7.84, "highest_NQR_line_MHz": 1.31}, "Pd": {"Vzz_1e21_V_per_m2": null}, "O1": {"Vzz_1e21_V_per_m2": 11.7, "asymmetry": 0.0, "Vzz_axis": "along c (towards a neighbouring Pd)", "isotope": "17O", "quadrupole_coupling_size_MHz": 7.24, "highest_NQR_line_MHz": 2.17}, "O2": {"Vzz_1e21_V_per_m2": 13.0, "asymmetry": 0.0, "Vzz_axis": "along c (towards a neighbouring Pd)", "isotope": "17O", "quadrupole_coupling_size_MHz": 8.05, "highest_NQR_line_MHz": 2.41}, "O3": {"Vzz_1e21_V_per_m2": 19.4, "asymmetry": 0.12, "Vzz_axis": "at right angles to c (towards a neighbouring Pd)", "isotope": "17O", "quadrupole_coupling_size_MHz": 12.0, "highest_NQR_line_MHz": 3.59}}}, "structure": {"cell": {"a": 3.997, "c": 12.86}, "sites": [["Ba", "2a", 0, 0, 0], ["Sr", "2a", 0, 0, 0.287], ["Pd", "2a", 0, 0, 0.6434], ["O", "2a", 0, 0, 0.4848], ["O", "2a", 0, 0, 0.8021], ["O", "4b", 0, 0.5, 0.1596]], "relaxed_in": "r²SCAN", "starting_structure": "a calculated one from the Alexandria database"}, "ground_state": {"method": "r²SCAN", "program": "dft", "energy_above_hull_meV_per_atom": 63, "magnetic_order": "none"}, "notes_on_the_results": {"notes": ["In 10²¹ V/m², Vzz comes out as −4.99 (asymmetry 0.00) at Pd. That isn't given as a value, since it's what is left of large parts that cancel, on which our codes have disagreed.", "By Löwdin's projections, O1's p orbital along the axis of Vzz holds 1.46 electrons, and the two across it 1.74 each on average; O2's p orbital along the axis of Vzz holds 1.40 electrons, and the two across it 1.75 each on average; O3's p orbital along the axis of Vzz holds 1.34 electrons, and the two across it 1.78 each on average. These counts move charge from anions to cations, so they compare only between sites with like neighbours, and to about 0.03 electron. In our tests such counts followed large changes of a gradient, but not always those of about 10%.", "At Ba and Sr, a coarser mesh of k-points may change the gradient by up to a quarter, or by 0.04 × 10²¹ V/m² where it is small."]}, "run_times": {"this_property": ["r²SCAN single point with electric field gradients (7 atoms, 3,969 k-points): 15 s on 16 vCPUs (Intel Xeon).", "r²SCAN single point with electric field gradients (7 atoms, 1,944 k-points): 40 s on 4 vCPUs (Intel Xeon).", "r²SCAN single point (7 atoms, 972 k-points): 28 s on 4 vCPUs (Intel Xeon).", "Together these used 8.5 vCPU-minutes."]}}